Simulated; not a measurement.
{"formula": "Hf5CuSn3", "space_group": "P6_3/mcm", "property": "relaxed structure and formation energy", "method": {"name": "r²SCAN", "program": "dft", "known_error": "On alloys and other crystals with few anions or none in our tests, it missed measured formation enthalpies by 0.05 eV per atom and volumes by 1.5% on average. Its competing phases and elements may have used any of our builds. Put on one zero, their energies agreed within 0.13 meV per atom in nine of ten, but about one magnetic run in fifty ended in another state."}, "notes": ["A learned potential took the relaxation's first steps, and DFT finished it. No distortion of lower symmetry was looked for, except any that an order of spins or orbitals brings, so the crystal may be unstable against one.", "The values with spin–orbit coupling rest on a further run, with no atom moved. All the others leave it out.", "The hull is built from a list of measured and predicted phases of these elements, in the same method. Most of those were relaxed by a learned potential and then loosely by DFT, which in a few left the potential's cell as it was.", "In our tests the cohesive energies of 22 transition metals missed by 0.4 eV per atom on average, and a compound carries its elements' errors in proportion.", "The states at the Fermi level are averaged over about 0.1 eV.", "A label such as Hf1 counts that element's sites, in the structure's order.", "The formation energy is relative to hcp Hf, fcc Cu and grey Sn.", "Our list of phases has no other structure of this formula, so none was compared.", "The relaxed crystal is itself among the listed phases, one from the Materials Project.", "r²SCAN puts grey tin, the reference for Sn, about 0.1 eV per atom too far below white tin, the metal (against the real difference in Mehl et al., arXiv:2010.07168). So a metal's formation energy can be about 0.1 eV too high for each Sn atom, as our fit to measured intermetallics also finds, with a wide scatter. That changes its energy above the hull only where elemental Sn is a competing phase."], "values": {"formation_energy_eV_per_atom": -0.419, "energy_above_hull_meV_per_atom": 0, "cohesive_energy_eV_per_atom": 5.47, "band_gap_eV": 0.0, "states_at_fermi_level_per_eV_per_atom": 0.76, "unenhanced_sommerfeld_coefficient_mJ_per_K2_per_mol_of_atoms": 1.78, "density_g_per_cm3": 11.89, "volume_Å3_per_atom": 20.36, "magnetic_order": "none", "formation_energy_with_spin_orbit_eV_per_atom": -0.423, "band_gap_with_spin_orbit_eV": 0.0, "states_at_fermi_level_with_spin_orbit_per_eV_per_atom": 0.76, "dimensions_of_bonding": 3, "is_polar": false, "nearest_neighbours_Å": {"Hf–Cu": 2.66, "Hf–Hf": 2.9, "Hf–Sn": 2.93}, "neighbours": {"Hf1": "8 Hf (2 at 2.90 and 6 at 3.51 Å) and 6 Sn at 3.02 Å", "Hf2": "2 Cu at 2.66 Å, 5 Sn (2 at 2.93, 1 at 3.00 and 2 at 3.09 Å) and 8 Hf (4 at 3.51 and 4 at 3.66 Å)", "Cu": "6 Hf at 2.66 Å and 2 Cu at 2.90 Å", "Sn": "9 Hf at 2.93 to 3.09 Å and 2 Sn at 3.47 Å"}, "shortest_distances_of_other_pairs_Å": {"Cu–Sn": 3.62}, "lowest_mixture_of_other_formulas": [{"formula": "Hf10CuSn7", "space_group": "P-31m", "share_of_atoms": 0.592, "formation_energy_eV_per_atom": -0.442, "structure_is_from": "the Materials Project"}, {"formula": "Hf5Sn3", "space_group": "P6_3/mcm", "share_of_atoms": 0.275, "formation_energy_eV_per_atom": -0.433, "structure_is_from": "the Materials Project"}, {"formula": "Hf7Cu10", "space_group": "Cmce", "share_of_atoms": 0.133, "formation_energy_eV_per_atom": -0.19, "structure_is_from": "the Materials Project"}], "energy_above_that_mixture_meV_per_atom": -13}, "structure": {"cell": {"a": 8.547, "c": 5.793}, "sites": [["Hf", "4d", "1/3", "2/3", 0], ["Hf", "6g", 0.2615, 0, 0.25], ["Cu", "2b", 0, 0, 0], ["Sn", "6g", 0.6123, 0, 0.25]], "relaxed_in": "r²SCAN", "before_relaxation": {"source": "a calculated one from the Materials Project", "space_group": "P6_3/mcm", "cell": {"a": 8.529, "c": 5.794}, "sites": [["Hf", "4d", "1/3", "2/3", 0], ["Hf", "6g", 0.2618, 0, 0.25], ["Cu", "2b", 0, 0, 0], ["Sn", "6g", 0.6124, 0, 0.25]]}}, "notes_on_the_results": {"notes": ["No lower state came from starting with parallel or opposed spins. The first, coarse run had moments, which died in the relaxation."]}, "run_times": {"relaxation_and_ground_state": ["The learned potential PET-MAD, first guess at the structure, which DFT may not use (18 atoms): 18 s on 4 vCPUs (AMD EPYC).", "r²SCAN single point, 6 runs (18 atoms): from 20 s (96 k-points, light settings) to 74 s (96 k-points, spin-polarised, light settings) on 4 vCPUs (Intel Xeon), summing to 5.0 min.", "r²SCAN single point, 6 runs (18 atoms): from 21 s (324 k-points) to 83 s (96 k-points, spin-polarised, light settings) on 16 vCPUs (Intel Xeon), summing to 3.9 min.", "r²SCAN relaxation, 2 runs (18 atoms, 175 k-points, spin-polarised): 44 s (5 steps) and 60 s (4 steps) on 16 vCPUs (Intel Xeon).", "r²SCAN single point with band energies (18 atoms, 175 k-points, bands at 78 k-points): 25 s on 16 vCPUs (Intel Xeon).", "r²SCAN single point with density of states (18 atoms, 80 k-points, 640-point k-mesh for the density of states): 34 s on 16 vCPUs (Intel Xeon).", "r²SCAN+SOC single point with density of states (18 atoms, 80 k-points, 640-point k-mesh for the density of states): 76 s on 16 vCPUs (Intel Xeon).", "Together these used 2.5 vCPU-hours."]}}